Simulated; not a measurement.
{"formula": "TaRh8", "space_group": "I4/mmm", "property": "orbital make-up of the electronic states", "method": {"name": "r²SCAN, with Löwdin's projections of the states", "program": "our DFT code", "known_error": "In our tests on 61 crystals, our DFT code and VASP agreed within 0.05 eV on a centre and 1 point on a share nine times in ten, but another choice of orbitals often changes a share by 10 to 60% of itself, and typically moves a centre by 0.1 eV, or by 0.3 for an early metal's d and 0.7 for a metal's p."}, "notes": ["Our DFT code projects the states on free atoms' orbitals, made orthogonal by Löwdin's method, and our own script averages over energy, so counts and shares are approximate.", "A shell's centre is the mean energy of the middle 80% of its filled states, over all its element's atoms, and its marks are the means around their 10% and 90% points. Its count includes its share of the bonds, so a formally empty shell has one too.", "Energies are from the Fermi level, and states are counted down to −12 eV, or −17 for Ta 5d. A shell may have gaps between its marks, so its centre is a mean and needn't be a level. Weight in a distant band can pull a mark far out, and the centre too.", "Densities of states are of both spins, and are converged to about 5%, except beside narrow peaks and in dips. Those at the Fermi level are averaged over about 0.1 eV, so beside a steep edge they take in its tail.", "The rest of the states lies in shells that aren't named, such as most elements' outer s, or in no orbital, as between the atoms. Most metals' empty p shells aren't projected on, so their neighbours' counts and shares take in part of that weight.", "These states are calculated without spin–orbit coupling, which would split Ta 5d."], "values": {"filled_shells": {"Ta 5d": {"electrons_per_atom": 3.7, "centre_eV": -3.25, "lower_mark_eV": -5.5, "upper_mark_eV": -0.8}, "Rh 4d": {"electrons_per_atom": 8.2, "centre_eV": -2.91, "lower_mark_eV": -5.2, "upper_mark_eV": -0.6}}, "states_at_the_fermi_level_per_eV_per_atom": 0.96, "mean_states_per_eV_per_atom_in_ranges_from_the_fermi_level": {"−1.5 to 0 eV": 1.34, "−0.3 to 0 eV": 1.17, "0 to 0.3 eV": 0.98, "0 to 1.5 eV": 0.77}, "shares_at_the_fermi_level_percent": {"Rh 4d": 88, "Ta 5d": 4, "the rest": 8}, "states_at_the_fermi_level_per_eV_per_atom_of_its_element": {"Ta 5d": 0.34, "Rh 4d": 0.95}}, "structure": {"cell": {"a": 8.142, "c": 3.827}, "sites": [["Ta", "2a", 0, 0, 0], ["Rh", "8h", 0.3355, 0.3355, 0], ["Rh", "8i", 0.3331, 0, 0]], "relaxed_in": "r²SCAN", "starting_structure": "a calculated one from the Open Quantum Materials Database"}, "ground_state": {"method": "r²SCAN", "program": "our DFT code", "energy_above_hull_meV_per_atom": 22, "magnetic_order": "none"}, "notes_on_the_results": {"notes": ["Within 1.5 eV of the Fermi level the density of states, per eV and atom and averaged over about 0.1 eV, is highest (1.47) at −1.10 eV. Within 1.5 eV of the Fermi level it is lowest (0.36) at the upper end of that range."]}, "run_times": {"this_property": ["Our DFT code, r²SCAN single point with density of states (9 atoms, 10×10×10 k-mesh, 19×19×19 k-mesh for the density of states): 28 s on 16 vCPUs (AMD EPYC)."]}}